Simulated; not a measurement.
{"formula": "KNaCeBr6", "space_group": "P4_2nm", "property": "effective masses", "method": {"name": "r²SCAN+rVV10 without spin–orbit coupling or phonons, as the bare bands' conductivity masses, averaged over each edge's carriers at 300 K", "program": "The DFT code and BoltzTraP2 26.3.1"}, "notes": ["A carrier's mass is the harmonic mean over directions.", "The distance to the next band is the least at one k-point, among the states within 0.1 eV of the edge.", "A density-of-states mass gives the effective density of states at 300 K, and can lie under the conductivity mass where a band isn't parabolic.", "Values are capped at 50 mₑ. A heavier mass is only rough, and the interpolation's noise can make it far too light.", "The remaining notes are on the crystal's structure and ground state.", "r²SCAN leaves the 4f electron of trivalent Ce at the Fermi level, which can make an insulator a metal. A partly filled 4f shell has several states in r²SCAN, and a calculation can end in one that is up to 0.1 eV per atom above the lowest.", "The gap of a halide in r²SCAN+rVV10 is typically 25 to 35% too narrow, by our tests."], "caution": "Some of these results are doubtful; see the notes after them.", "structure": {"cell": {"a": 7.007, "c": 13.28}, "sites": [["K", "2a", 0, 0, 0], ["Na", "2a", 0, 0, 0.3315], ["Ce", "2a", 0, 0, 0.6647], ["Br", "4c", 0.1839, 0.1839, 0.5056], ["Br", "4c", 0.2027, 0.2027, 0.81], ["Br", "4c", 0.2194, 0.2194, 0.1769]], "relaxed_in": "r²SCAN+rVV10", "starting_structure": "a calculated one from the Alexandria database"}, "values": {"electron_mass_mₑ": "over 50", "electron_masses_by_direction_mₑ": {"in the ab plane": "over 50", "along c": "over 50"}, "electron_density_of_states_mass_mₑ": 38, "effective_density_of_conduction_states_at_300_K_per_cm3": 5.9e+21, "conduction_bottom_at": "M", "distance_to_the_next_conduction_band_eV": 0.0, "hole_mass_mₑ": 2.5, "hole_masses_by_direction_mₑ": {"in the ab plane": 2.3, "along c": 3.2}, "hole_density_of_states_mass_mₑ": 2.3, "effective_density_of_valence_states_at_300_K_per_cm3": 8.6e+19, "valence_top_at": "Γ", "distance_to_the_next_valence_band_eV": 0.0}, "ground_state": {"method": "r²SCAN+rVV10", "program": "dft", "energy_above_hull_meV_per_atom": 41, "magnetic_order": "none"}, "notes_on_the_results": {"notes": ["The conduction band comes within 0.02 eV of its bottom at Γ too.", "Electrons, whose edge lies at M: 16000 mₑ in the ab plane and 56000 along c, with a harmonic mean of 21000. Their band comes within 0.02 eV of that edge at Γ, where the gap counts as direct. Their density-of-states mass, with all bands and valleys, is 38.1 mₑ. Two bands meet at the edge, to within 5 meV.", "The gap of these bands, 1.17 eV, is well under HSE06's with spin–orbit coupling, 2.23, so their edges may be other states than the real ones, or have other shapes.", "The conduction band may be cerium's 4f, which r²SCAN misplaces.", "The remaining notes are on the crystal's structure and ground state.", "Its Ce comes out tetravalent, with no moment, which is doubtful in a compound without N, O, F or Cl: in our tests Ce was trivalent in all 30 such compounds that had a gap and a measured structure, though most of their formulas ask for that. So the real crystal, if it exists, may have moments on Ce, and then a narrower gap or none, whatever the method's usual error."], "on_the_method": {"known_error": "We have no test on bands as narrow as its electrons', whose masses depend strongly on the functional, and whose real carriers often hop as small polarons."}}, "run_times": {"this_property": ["r²SCAN+rVV10 single point with band energies, 5 runs (18 atoms, 16 k-points): from 13 s (bands at 18 k-points) to 96 s (bands at 320 k-points) on 16 vCPUs (Intel Xeon), summing to 4.3 min.", "BoltzTraP2, band interpolation and Boltzmann transport (18 atoms, 20 bands, 97 irreducible k-points): 4 s on 4 vCPUs (Intel Xeon).", "Together these used 69 vCPU-minutes."]}}